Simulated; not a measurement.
{"formula": "TaRuSb", "space_group": "F-43m", "property": "point defect", "of": {"defect": "Se on Sb's site"}, "method": {"name": "DD-RSH-CAM supercell at one k-point, with the atoms held where r²SCAN left them after a search in PBEsol, and corrected for its size", "program": "VASP 6.6.1, with our DFT code for the band gap and the permittivities, and pydefect 0.10.1 for the correction", "known_error": "Seventeen donors' levels were 0.19 eV from measured ones on average, but the six deeper than 0.1 eV were 0.4 off and the worst 1.7."}, "notes": ["Charges from +1 to −1 were calculated, in a supercell of 48 atoms whose images lie 10.7 Å apart. There, at one mean-value k-point, away from Γ, VASP relaxed eight defect structures with PBEsol, and then, with r²SCAN, the best at each charge that the defect held. A relaxation stops, often at its first step in the second functional, once it is predicted to gain under 4 meV more in the first or 8 meV in the second, and that gain is counted. One that runs out of steps may have up to 50 meV left. The size correction (after Kumagai and Oba) uses a static permittivity of 30.", "Only the nearest neighbours are listed, so longer bonds may be left out.", "A shallow level's depth isn't the hybrid's own, since the model takes its mass and permittivity from the study in r²SCAN."], "caution": "Some of these results are doubtful; see the notes after them.", "structure": {"cell": {"a": 6.153}, "sites": [["Ta", "4a", 0, 0, 0], ["Ru", "4c", 0.25, 0.25, 0.25], ["Sb", "4b", 0.5, 0.5, 0.5]], "relaxed_in": "r²SCAN", "starting_structure": "a calculated one from the Materials Project"}, "values": {"host_band_gap_eV": 1.11, "stable_charges": [1, 0], "further_charges_may_be_stable": true, "transition_levels": [{"charges": "+1/0", "above_valence_band_eV": 1.11, "below_conduction_band_eV": 0.0, "kind": "shallow donor"}]}, "ground_state": {"method": "r²SCAN", "program": "our DFT code", "energy_above_hull_meV_per_atom": 0, "magnetic_order": "none"}, "notes_on_the_results": {"notes": ["VASP then ran DD-RSH-CAM on two of the defect's structures and on the perfect cell, with the atoms held. Those are the states that were stable in r²SCAN or might become so, and the hybrid hasn't tested any other charge. The valence-band top is the perfect cell's highest level, moved by r²SCAN's step from its k-point to the true top, and the gap of 1.1 eV is DD-RSH-CAM's by our DFT code. These values leave out spin–orbit coupling, which narrows the ground state's gap by 0.03 eV. DD-RSH-CAM's share of exact exchange falls from 100% at short range to 6% at long range, which is the inverse of the crystal's electronic permittivity, and is half way between at 0.3 Å. Where a band edge is made of d levels whose shell isn't full, DD-RSH-CAM's gap can be far too wide: by 1 to 3 eV in the monoxides from MnO to NiO (Liu et al., 2020, J. Phys.: Condens. Matter 32, 015502). In our tests it is 0.7 eV too wide in TiO₂, whose shell is empty, and in LiCoO₂, whose cobalt has no moment, it is 6.5 eV where HSE06 gives 4.2.", "As the Fermi level rises through the gap, the defect's charge goes from +1 to 0. (+1/0) is shallow: no deeper state of its electron was found, and a hydrogen-like model with a calculated band mass of 0.33 free-electron masses binds it by under 0.01 eV. No negative state was found to be stable in the gap.", "Counting from the valence-band top, the study from r²SCAN's energies, in HSE06's gap of 1.3 eV, has (+1/0) shallow, under 0.01 eV from the conduction-band bottom by a hydrogen-like model.", "At a charge of +1, it has 4 Ru at 2.59 Å and 6 Ta at 3.07 Å, where Sb had 4 Ru at 2.66 Å and 6 Ta at 3.08 Å.", "This method can miss carriers that trap themselves on low-spin Co in its oxides, so it may miss one on Ru here, and a shallow level may in truth be deep. At a charge of −1 the extra electrons spread widely from each of the search's usual starting structures that settled in PBEsol, whose conduction band lies too low. So four distorted starting structures were relaxed again at a k-point where that band lies 0.77 eV higher. None gave a settled structure with those electrons localised in the gap. A DX centre isn't ruled out.", "The remaining notes are on the crystal's structure and ground state.", "Without spin–orbit coupling, a narrow gap in r²SCAN of a compound of Sb, Te, Hg or Tl can be too wide as well as too narrow."]}, "run_times": {"this_property": ["Our DFT code, r²SCAN DFPT permittivity and Born charges with their ground state (3 atoms, 6×6×6 k-mesh, further k-points of its own for the field's response): 7 s on 4 vCPUs (AMD EPYC).", "Our DFT code, RPA@r²SCAN dielectric matrix at one q-point with its ground state (3 atoms, 2×2×2 k-mesh, 523 empty bands, 150 eV screening cutoff): 4 s on 4 vCPUs (AMD EPYC).", "Our DFT code, DD-RSH-CAM single point (3 atoms, 6×6×6 k-mesh): 15 s on 16 vCPUs (AMD EPYC).", "Our DFT code, DD-RSH-CAM's screened stand-in single point with band energies (3 atoms, 6×6×6 k-mesh, bands at 3 k-points): 28 s on 16 vCPUs (AMD EPYC).", "Our DFT code, r²SCAN single point (3 atoms, 6×6×6 k-mesh): 5 s on 4 vCPUs (AMD EPYC).", "Our DFT code, HSE06 single point with band energies (3 atoms, 6×6×6 k-mesh, bands at 3 k-points): 19 s on 16 vCPUs (AMD EPYC).", "Our DFT code, r²SCAN single point with band energies (3 atoms, 7×7×7 k-mesh, bands at 4 k-points): 5 s on 4 vCPUs (AMD EPYC).", "Our DFT code, r²SCAN DFPT Γ-point phonons, permittivity and Born charges with their ground state (3 atoms, 6×6×6 k-mesh, further k-points of its own for the field's response): 13 s on 4 vCPUs (AMD EPYC).", "pydefect, finite-size charge corrections, 9 runs: 2 to 3 s each on 4 vCPUs (Intel Xeon), summing to 22 s.", "Its runs, timed or not, include those on the perfect crystal, and the semilocal search for the defect's structures."]}}